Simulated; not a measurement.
{"material": "amorphous SiO₂/largely crystalline HfO₂ with an oxide layer of 50% Al and 50% Zr", "family": "dipole layers between amorphous silica and largely crystalline hafnia", "design": {"dopant": "Al", "codopant": "Zr", "share": 50}, "added_cations_1e14_per_cm2": {"Al": 3.63, "Zr": 3.63}, "method": "Learned potentials made this structure. NEP89 quenched the two films, and PET-MAD relaxed them, and then, with every mass set to 25 u, melted the middle of the stack at 5000 K, held it at 3200 K for 4.5 ps, cooled it to 1400 K in 9 ps and then to 100 K, and relaxed it. r²SCAN at 500 eV (PAW, Γ point, dipole correction) then relaxed it for up to 12 steps, towards 0.12 eV/Å. Atoms tagged 0 stayed where the potentials put them, and those tagged 2 moved as one body. The undoped stacks' and crystalline oxides' values were calculated beforehand in the DFT code, with the same PAW files. A threshold shift is the vacuum step of a blank, which is the same stack with a layer of HfO₂, less this stack's.", "check_against_measurements": "This method missed its check: for six elements, differences between mean shifts were 0.32 V off, where 0.25 was allowed and predicting no change gives 0.44. That supports a large change's direction, and not its size. The other quantities are unchecked. Measured with Al alone, in other stacks: +40 mV for each 10¹⁴/cm² (Suarez-Segovia et al., IEEE Electron Device Letters), and +0.12 V for 0.56 nm of its oxide (Zheng et al., IEEE Transactions on Electron Devices, 2022). No measured shift was compared for Zr.", "limits": "There is no silicon channel, gate metal or fixed charge, and the layer was put at the interface by hand. The potentials have no explicit long-range electrostatics. PET-MAD's energies favour large dipoles more than r²SCAN's do, so it probably exaggerates differences between layers. The slab's free faces can set its gap. The melt's height is fixed by an assumed volume for each oxide, which the added thickness mostly repeats.", "note": "This is one small glass. Its step scatters from glass to glass by 0.6 to 1.2 V, depending on the layer, so only the mean of many is a prediction. A state's shares are as the DFT code divides it among the atoms, and another division would give other shares.", "zero_of_the_shifts": "The blank only adds HfO₂ to HfO₂, which should shift nothing, yet its vacuum step lies 0.26 ± 0.05 V from that of the stack with no layer, for an unknown cause. So the zero of these shifts is unsure by about that much, and those from the blank were mostly more negative than the measured ones.", "threshold_shift_of_all_cells_V": {"mean": 0.092, "standard_error": 0.076, "cells": 128, "mean_from_the_stack_with_no_layer": 0.357}, "r2SCAN": {"vacuum_step_hafnia_less_silica_eV": -2.446, "slab_gap_eV": 3.998, "highest_filled_state_shares": {"O": 0.96, "Si": 0.03, "Hf": 0.0, "Zr": 0.0, "Al": 0.01}, "lowest_empty_state_shares": {"O": 0.4, "Si": 0.0, "Hf": 0.6, "Zr": 0.0, "Al": 0.0}, "threshold_shift_V": 0.922, "largest_force_left_eV_per_angstrom": 0.072, "dopants": {"Al": {"effective_coordination_number": 4.4, "oxygen_bond_angstrom": 1.822, "share_of_its_oxygens_on_Si": 0.36, "share_of_its_oxygens_on_Hf": 0.43}, "Zr": {"effective_coordination_number": 4.87, "oxygen_bond_angstrom": 2.062, "share_of_its_oxygens_on_Si": 0.21, "share_of_its_oxygens_on_Hf": 0.58}}, "Si_O_Si_bridges": 43, "oxygens_on_one_Si": 10, "O_O_bonds": 0}, "structure_from_the_learned_potentials": {"cell_angstrom": [10.5, 10.5, 29.0], "elements": "O Si Si O O O Si O O O O Si O Si Si O Si Si O O O Si Si O O O O O O O O O Si O O O Si Si O O O Si O O O O Si O Si O Si O O O O Si O O Si Si O O Si Si O O Si O Si O O O Hf O O Hf O O Hf O O O Hf Hf Hf O O Hf O O Hf O O Hf O O O Hf O O O O O O Hf Hf O O O O O O O O O O O Hf Hf O O O O O O Hf Hf O O Hf O O Hf Hf Hf O O O O Hf O Hf Hf Hf Zr O O O O O Zr O O Al O O O Al Al O O Zr O O Al Zr", "tags": "1101111001111010111110111011011110010100000000110000011001111100100100001221221122211221221112221111111221112112122212211121221222112222211112211111111111111111111111", "positions_angstrom": [[1.451, 2.617, 9.829], [1.685, 7.89, 9.474], [0.545, 3.571, 8.916], [9.258, 5.826, 14.612], [10.479, 4.691, 9.974], [6.995, 6.07, 13.111], [5.468, 3.069, 11.027], [4.433, 6.752, 5.33], [5.133, 9.379, 5.825], [8.526, 9.687, 10.85], [4.866, 5.572, 9.549], [9.946, 6.094, 10.566], [8.862, 0.94, 12.758], [8.955, 9.348, 6.966], [5.666, 0.468, 12.158], [5.259, 4.156, 5.385], [3.074, 7.929, 12.085], [8.342, 9.922, 12.472], [2.568, 8.982, 13.203], [1.751, 0.718, 11.651], [9.507, 5.893, 12.092], [8.358, 6.497, 8.22], [9.408, 2.385, 13.237], [4.209, 3.755, 11.796], [4.949, 2.126, 9.788], [4.256, 7.725, 7.767], [8.6, 6.494, 9.786], [2.348, 6.452, 12.289], [6.817, 6.023, 8.143], [6.242, 2.01, 12.004], [8.985, 8.728, 13.363], [6.76, 10.028, 12.929], [5.836, 0.812, 9.419], [9.848, 2.943, 7.942], [9.446, 10.3, 8.18], [4.331, 0.557, 12.974], [4.066, 5.213, 5.764], [0.747, 1.762, 11.044], [5.896, 3.523, 7.796], [5.955, 1.586, 5.87], [10.474, 4.151, 5.653], [6.244, 3.152, 6.25], [1.408, 8.662, 8.003], [2.59, 8.597, 5.762], [10.284, 9.016, 6.041], [8.441, 7.936, 7.54], [5.52, 6.776, 13.411], [9.958, 1.216, 10.257], [6.064, 0.06, 6.484], [7.864, 3.404, 6.063], [1.165, 8.214, 6.47], [2.559, 4.74, 5.316], [1.379, 4.453, 7.819], [7.451, 1.07, 9.334], [0.181, 2.728, 12.257], [1.242, 4.994, 6.267], [0.971, 6.608, 6.299], [2.418, 6.483, 9.176], [8.479, 5.358, 13.228], [8.835, 0.274, 9.64], [5.548, 10.308, 10.659], [6.596, 4.032, 10.275], [9.262, 3.897, 6.728], [3.867, 6.323, 8.556], [2.669, 8.557, 10.598], [5.434, 0.229, 7.984], [4.122, 8.143, 6.169], [0.351, 7.412, 10.257], [6.134, 4.733, 8.857], [9.126, 5.378, 7.37], [7.634, 10.082, 6.327], [3.843, 5.244, 7.362], [0.398, 7.462, 18.202], [5.613, 7.674, 21.867], [5.611, 10.397, 21.674], [0.015, 2.462, 18.112], [9.112, 7.673, 21.866], [7.364, 5.187, 23.629], [9.266, 8.155, 15.259], [2.993, 2.818, 16.488], [9.115, 10.397, 21.674], [0.362, 2.746, 23.679], [9.112, 3.894, 23.256], [9.031, 4.921, 19.593], [7.278, 2.307, 18.501], [3.861, 5.188, 23.629], [9.11, 2.423, 21.866], [3.893, 7.49, 18.351], [3.861, 7.996, 23.681], [7.362, 2.746, 23.684], [9.204, 10.106, 19.453], [0.356, 1.065, 19.785], [7.279, 3.732, 19.971], [9.114, 9.143, 23.257], [0.363, 7.996, 23.68], [0.363, 10.438, 23.631], [3.672, 3.764, 19.403], [2.09, 4.991, 19.627], [8.039, 10.184, 15.577], [7.391, 9.02, 19.633], [7.335, 6.249, 19.992], [7.38, 0.999, 20.029], [0.144, 9.625, 15.604], [0.361, 5.188, 23.629], [2.113, 3.893, 23.255], [7.421, 7.506, 18.231], [3.881, 6.278, 20.041], [7.533, 7.723, 16.217], [7.362, 10.436, 23.631], [2.645, 0.674, 17.937], [5.578, 6.297, 18.09], [9.114, 5.147, 21.671], [5.747, 3.507, 17.956], [2.113, 10.396, 21.674], [5.613, 5.148, 21.673], [5.613, 2.423, 21.868], [3.955, 1.027, 20.018], [5.613, 3.894, 23.256], [7.362, 6.559, 22.155], [8.83, 3.524, 18.06], [2.072, 1.128, 14.508], [3.898, 8.945, 19.74], [2.113, 2.422, 21.866], [9.259, 8.73, 17.908], [3.862, 2.747, 23.682], [3.862, 1.307, 22.157], [5.587, 4.881, 19.53], [7.363, 7.995, 23.683], [2.111, 5.147, 21.672], [2.112, 9.143, 23.256], [0.323, 6.932, 16.157], [5.604, 8.775, 17.774], [0.361, 6.558, 22.155], [5.613, 9.144, 23.257], [0.361, 1.308, 22.156], [2.112, 7.674, 21.864], [3.862, 10.437, 23.632], [4.137, 9.967, 15.814], [0.489, 3.878, 16.626], [2.184, 10.126, 19.556], [4.689, 7.512, 12.182], [7.361, 1.308, 22.157], [3.862, 6.559, 22.155], [5.621, 10.15, 19.52], [4.021, 2.258, 18.013], [8.443, 3.718, 13.204], [9.094, 6.242, 18.127], [5.748, 0.951, 17.947], [2.236, 6.219, 18.071], [8.945, 1.005, 17.82], [6.096, 9.342, 15.738], [2.163, 8.709, 17.757], [5.635, 7.922, 14.532], [9.587, 0.597, 15.867], [4.519, 5.602, 13.97], [0.369, 6.312, 19.992], [9.841, 2.084, 14.782], [2.646, 0.25, 13.042], [1.46, 2.684, 15.473], [0.691, 1.316, 16.614], [1.526, 4.3, 14.415], [2.204, 10.276, 16.111], [0.456, 3.811, 19.558], [0.458, 9.006, 19.7], [0.267, 5.246, 15.493], [3.028, 4.797, 13.039]]}, "structure_after_r2SCAN": {"cell_angstrom": [10.5, 10.5, 29.0], "elements": "O Si Si O O O Si O O O O Si O Si Si O Si Si O O O Si Si O O O O O O O O O Si O O O Si Si O O O Si O O O O Si O Si O Si O O O O Si O O Si Si O O Si Si O O Si O Si O O O Hf O O Hf O O Hf O O O Hf Hf Hf O O Hf O O Hf O O Hf O O O Hf O O O O O O Hf Hf O O O O O O O O O O O Hf Hf O O O O O O Hf Hf O O Hf O O Hf Hf Hf O O O O Hf O Hf Hf Hf Zr O O O O O Zr O O Al O O O Al Al O O Zr O O Al Zr", "tags": "1101111001111010111110111011011110010100000000110000011001111100100100001221221122211221221112221111111221112112122212211121221222112222211112211111111111111111111111", "positions_angstrom": [[1.518, 2.646, 9.797], [1.746, 7.92, 9.47], [0.545, 3.571, 8.916], [9.55, 5.772, 14.586], [10.509, 4.708, 9.974], [7.203, 6.157, 13.166], [5.656, 3.011, 11.009], [4.433, 6.752, 5.33], [5.133, 9.379, 5.825], [8.612, 9.782, 10.822], [4.865, 5.561, 9.558], [10.013, 6.138, 10.539], [9.029, 0.993, 12.761], [8.955, 9.348, 6.966], [5.878, 0.434, 12.089], [5.259, 4.156, 5.385], [3.272, 7.988, 12.034], [8.544, 9.985, 12.444], [2.782, 9.06, 13.154], [1.738, 0.644, 11.496], [9.642, 5.967, 12.084], [8.358, 6.497, 8.22], [9.544, 2.462, 13.217], [4.432, 3.704, 11.798], [5.028, 2.058, 9.839], [4.256, 7.725, 7.767], [8.65, 6.523, 9.779], [2.537, 6.533, 12.226], [6.817, 6.023, 8.143], [6.492, 1.96, 11.947], [9.276, 8.791, 13.242], [6.948, 10.039, 12.991], [5.922, 0.782, 9.391], [9.848, 2.943, 7.942], [9.446, 10.3, 8.18], [4.477, 0.573, 12.743], [4.066, 5.213, 5.764], [0.794, 1.792, 10.986], [5.896, 3.523, 7.796], [5.955, 1.586, 5.87], [10.474, 4.151, 5.653], [6.244, 3.152, 6.25], [1.408, 8.662, 8.003], [2.59, 8.597, 5.762], [10.284, 9.016, 6.041], [8.441, 7.936, 7.54], [5.711, 6.831, 13.423], [9.953, 1.358, 10.211], [6.064, 0.06, 6.484], [7.864, 3.404, 6.063], [1.165, 8.214, 6.47], [2.559, 4.74, 5.316], [1.379, 4.453, 7.819], [7.503, 1.138, 9.248], [0.324, 2.752, 12.235], [1.242, 4.994, 6.267], [0.971, 6.608, 6.299], [2.424, 6.484, 9.182], [8.668, 5.403, 13.241], [8.877, 0.359, 9.598], [5.8, 10.228, 10.62], [6.69, 4.029, 10.233], [9.262, 3.897, 6.728], [3.867, 6.323, 8.556], [2.81, 8.58, 10.548], [5.434, 0.229, 7.984], [4.122, 8.143, 6.169], [0.419, 7.465, 10.276], [6.134, 4.733, 8.857], [9.126, 5.378, 7.37], [7.634, 10.082, 6.327], [3.843, 5.244, 7.362], [0.963, 7.536, 17.883], [6.191, 7.724, 21.542], [6.189, 10.447, 21.348], [0.614, 2.507, 17.906], [9.69, 7.723, 21.54], [7.942, 5.237, 23.303], [9.72, 8.289, 15.114], [3.605, 2.88, 16.089], [9.693, 10.446, 21.349], [0.94, 2.796, 23.353], [9.69, 3.944, 22.93], [9.599, 4.987, 19.275], [7.846, 2.383, 18.192], [4.439, 5.238, 23.304], [9.688, 2.473, 21.54], [4.446, 7.578, 18.027], [4.439, 8.046, 23.355], [7.94, 2.796, 23.359], [9.739, 10.142, 19.152], [0.898, 1.115, 19.55], [7.834, 3.799, 19.655], [9.692, 9.193, 22.932], [0.941, 8.045, 23.355], [0.941, 10.488, 23.306], [4.204, 3.823, 18.998], [2.656, 5.064, 19.292], [8.476, 10.26, 15.436], [7.944, 9.077, 19.32], [7.893, 6.305, 19.673], [7.946, 1.062, 19.715], [0.595, 9.774, 15.396], [0.939, 5.238, 23.304], [2.691, 3.943, 22.93], [7.944, 7.565, 17.914], [4.441, 6.33, 19.714], [7.952, 7.803, 15.926], [7.94, 10.486, 23.306], [3.054, 0.873, 17.7], [6.127, 6.37, 17.781], [9.692, 5.197, 21.346], [6.319, 3.577, 17.637], [2.691, 10.446, 21.349], [6.191, 5.198, 21.347], [6.191, 2.472, 21.543], [4.553, 1.079, 19.686], [6.191, 3.944, 22.93], [7.94, 6.608, 21.83], [9.434, 3.555, 17.803], [2.394, 1.281, 14.23], [4.431, 8.998, 19.451], [2.691, 2.472, 21.541], [9.785, 8.776, 17.566], [4.44, 2.796, 23.356], [4.44, 1.357, 21.832], [6.135, 4.939, 19.192], [7.941, 8.045, 23.357], [2.689, 5.197, 21.347], [2.69, 9.193, 22.931], [0.821, 7.015, 15.856], [6.103, 8.872, 17.514], [0.939, 6.608, 21.829], [6.191, 9.194, 22.932], [0.939, 1.357, 21.83], [2.69, 7.724, 21.539], [4.44, 10.487, 23.307], [4.65, 10.322, 15.636], [1.115, 4.01, 16.505], [2.737, 10.19, 19.246], [4.892, 7.575, 12.179], [7.939, 1.358, 21.832], [4.44, 6.608, 21.829], [6.168, 10.221, 19.201], [4.601, 2.305, 17.622], [8.555, 3.77, 13.134], [9.638, 6.299, 17.804], [6.334, 1.014, 17.625], [2.781, 6.334, 17.759], [9.53, 1.042, 17.57], [6.52, 9.496, 15.461], [2.723, 8.84, 17.434], [5.754, 7.946, 14.584], [10.002, 0.705, 15.707], [4.719, 5.637, 13.935], [0.931, 6.387, 19.664], [9.949, 2.233, 14.764], [2.795, 0.302, 12.796], [1.993, 2.817, 15.266], [1.202, 1.472, 16.314], [1.801, 4.336, 14.204], [2.672, 10.444, 15.83], [1.029, 3.88, 19.333], [1.006, 9.07, 19.362], [0.634, 5.293, 15.331], [3.282, 4.87, 12.896]]}, "run_times": ["melt and quench of 2 cells with the learned potential PET-MAD, 64 runs (166 atoms): 2,160 to 4,729 s each on 4 vCPUs (Intel Xeon).", "r²SCAN relaxation, 128 runs (166 atoms): 83 to 837 s each on 16 vCPUs (AMD EPYC, Intel Xeon).", "HSE06 single point, 4 runs (166 atoms): 379 to 714 s each on 16 vCPUs (AMD EPYC, Intel Xeon)."]}